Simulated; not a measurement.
{"formula": "AlIrO4", "space_group": "Cmmm", "property": "surface energy and work function", "of": {"face": "(1 1 0)", "termination": "half a plane of Al, with O at 0.84 Å beneath it as cut"}, "method": {"name": "r²SCAN on a slab", "program": "dft", "known_error": "In our r²SCAN tests on four faces of Fe and Ni, work functions were 0.25 to 1.0 eV too low, and Fe's mean surface energy matched measurement; other magnets' are untested."}, "notes": ["Those differ slightly, which adds to the error of any difference between the runs, and can by itself fail a check.", "The slab was started in the crystal's magnetic order, and no other was tried at the face.", "The surface stress is rough: in our test on one face of a metal, it went from 0.8 to 1.9 N/m with the mesh and the thickness.", "The moments are sizes, for each element's outermost atoms, however deep those lie. Each is within a sphere whose radius is about 0.4 of its atom's shortest bond, so a change in that bond at the face changes the value by that alone.", "The cut leaves half of one plane on each side, and a face that ends in a whole plane can have very different values.", "The cut breaks 22.5 Al–O (1.90 to 1.92 Å) bonds per nm², for the two new faces together.", "The slab is bare and stoichiometric. A learned potential (PET-OMat) chose its cut and starting positions, from which r²SCAN relaxed it. A reconstruction may have been missed, and no other thickness was tried.", "The values leave out spin–orbit coupling.", "The remaining notes are on the crystal's structure and ground state.", "The ground state's two gaps alone don't show whether spin–orbit coupling has inverted the bands.", "Without a U, r²SCAN can turn an insulating oxide or halide with moments into a metal.", "The magnetic orders were compared without spin–orbit coupling, which is strong on Ir, and can change which is lowest.", "r²SCAN can give a metal moments that are too large, or that the real one lacks, and can choose the wrong order."], "caution": "Some of these results are doubtful; see the notes after them.", "structure": {"cell": {"a": 6.226, "b": 6.291, "c": 3.018}, "sites": [["Al", "2a", 0, 0, 0], ["Ir", "2c", 0.5, 0, 0.5], ["O", "4h", 0.1907, 0, 0.5], ["O", "4i", 0, 0.3019, 0]], "relaxed_in": "r²SCAN", "starting_structure": "a calculated one, made by putting other elements into a structure from the Materials Project or the Crystallography Open Database and relaxing it with the learned potential PET-OMat", "slab": {"atoms": 36, "thickness_A": 13.3, "surface_cell": {"a": 4.43, "b": 6.04, "gamma": 90.0}}}, "values": {"surface_energy_J_per_m2": 1.92, "work_function_eV": null, "tensile_surface_stress_averaged_over_directions_N_per_m": -5.5, "outer_atoms_move_out_from_slab_middle_A": {"Al": -1.07}, "moment_within_spheres_of_topmost_atoms_μB": {"Ir": 0.68}, "their_moment_within_spheres_in_the_crystal_μB": {"Ir": 0.67}}, "ground_state": {"method": "r²SCAN", "program": "dft", "energy_above_hull_meV_per_atom": 41, "magnetic_order": "antiferromagnetic"}, "notes_on_the_results": {"notes": ["The crystal has next to no gap, but the slab has one of 0.22 eV, and its Fermi level is taken at the middle of that. So its levels are unreliable, and aren't given as values.", "Relaxing forms new Al–O bonds of 1.92 Å in place of severed ones.", "It moves Al atoms by up to 1.1 Å, so the values are of a face that has rearranged, and may no longer end as it was cut.", "Another cut of this face gives 2.16 J/m², as the mean of its two sides.", "Another cut of this face gives 1.97 J/m², as the mean of its two sides.", "The remaining notes are on the crystal's structure and ground state.", "The crystal lies 41 meV per atom above another structure of this formula, one from Alexandria in space group I4_1md.", "By the formula's charges, its Ir has four 5d electrons, and in an octahedron spin–orbit coupling usually leaves such an ion with no moment (J = 0). So the real crystal may well have no moments on Ir, and no order of them. In our tests K₂OsBr₆ and Ba₂YIrO₆ kept their moments even with the coupling, though both are really non-magnetic (Warzanowski et al., doi:10.1103/PhysRevB.108.125120, 2023; and Hammerath et al., arXiv:1707.06027, 2017)."]}, "run_times": {"this_property": ["The learned potential PET-OMat, first guess at the structure, which DFT may not use (12 atoms): 7 s on 4 vCPUs (Intel Xeon).", "The learned potential PET-OMat, screening and relaxations of candidate slabs, 3 runs (at most 96 atoms): from 83 s (1 face) to 5.5 min (13 faces) on 16 vCPUs, summing to 11 min.", "r²SCAN relaxation in a fixed cell (48 atoms, 36 k-points, spin-polarised, cell with vacuum, 4 steps): 39 s on 16 vCPUs (AMD EPYC).", "r²SCAN single point (48 atoms, 81 k-points, spin-polarised, cell with vacuum): 4 s on one H100 GPU.", "r²SCAN single point (12 atoms, 1,701 k-points, spin-polarised): 28 s on 16 vCPUs (AMD EPYC).", "r²SCAN relaxation in a fixed cell, 2 runs (72 atoms, 30 k-points, spin-polarised, cell with vacuum, 6 steps): 77 to 98 min each on 16 vCPUs (Intel Xeon).", "r²SCAN single point, 8 runs (spin-polarised): from 28 s (24 atoms, 960 k-points) to 9.4 min (72 atoms, 63 k-points, cell with vacuum) on 16 vCPUs, summing to 25 min.", "r²SCAN relaxation in a fixed cell, 3 runs (spin-polarised, cell with vacuum): from 1.8 min (48 atoms, 36 k-points, 6 steps) to 13 min (72 atoms, 25 k-points, 9 steps) on 16 vCPUs (Intel Xeon), summing to 19 min.", "r²SCAN single point with band energies (36 atoms, 117 k-points, bands at 35 k-points, spin-polarised, cell with vacuum): 78 s on 16 vCPUs (AMD EPYC).", "Together these used 62 vCPU-hours and 4 s of an H100.", "These runs were for 5 cuts of its faces together."]}}